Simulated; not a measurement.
{"formula": "CsLaMgTe3", "space_group": "Cmcm", "property": "orbital make-up of the electronic states", "method": {"name": "r²SCAN+rVV10, with Löwdin's projections of the states", "program": "our DFT code", "known_error": "In our tests on 61 crystals, our DFT code and VASP agreed within 0.05 eV on a centre and 1 point on a share nine times in ten, but another choice of orbitals often changes a share by 10 to 60% of itself, and typically moves a centre by 0.1 eV, or by 0.3 for an early metal's d and 0.7 for a metal's p."}, "notes": ["Our DFT code projects the states on free atoms' orbitals, made orthogonal by Löwdin's method, and our own script averages over energy, so counts and shares are approximate.", "A shell's centre is the mean energy of the middle 80% of its filled states, over all its element's atoms, and its marks are the means around their 10% and 90% points. Its count includes its share of the bonds, so a formally empty shell has one too.", "Energies are from the valence-band top, and states are counted down to −12 eV, or −17 for Cs 5p, La 5d, Te 5s and Te 5p. A shell may have gaps between its marks, so its centre is a mean and needn't be a level. Weight in a distant band can pull a mark far out, and the centre too.", "The shares of the highest filled and the lowest empty state are means over any states that are degenerate with them. Those within 0.3 eV can differ, since a flatter band nearby can outweigh that state.", "The rest of the states lies in shells that aren't named, such as most elements' outer s, or in no orbital, as between the atoms. Most metals' empty p shells aren't projected on, so their neighbours' counts and shares take in part of that weight.", "The empty d shell of Cs isn't projected on, so the other atoms' shares take in part of that weight.", "The d shell of La is wide enough to take in part of the neighbours' states, so its weight in the filled states can be too high.", "The f shell of La is empty in the free atom, so its count is mixed in from other states, and its weight in the filled states depends much on the projection.", "r²SCAN puts the empty f levels of La too low, so their share of the lowest empty states can be too high.", "These states are calculated without spin–orbit coupling, which would split Cs 5p and Te 5p.", "The remaining notes are on the crystal's structure and ground state.", "The gap in r²SCAN+rVV10 is typically 20 to 30% too narrow, by our tests.", "With spin–orbit coupling a gap in r²SCAN+rVV10 is usually too narrow, so it needn't be nearer the real one than the gap without."], "structure": {"cell": {"a": 4.676, "b": 16.559, "c": 12.324}, "sites": [["Cs", "4c", 0, 0.2568, 0.25], ["La", "4a", 0, 0, 0], ["Mg", "4c", 0, 0.5396, 0.25], ["Te", "4c", 0, 0.9402, 0.25], ["Te", "8f", 0, 0.3723, 0.5592]], "relaxed_in": "r²SCAN+rVV10", "starting_structure": "a calculated one from the Alexandria database"}, "values": {"filled_shells": {"Cs 5p": {"electrons_per_atom": 6.0, "centre_eV": -8.05, "lower_mark_eV": -8.2, "upper_mark_eV": -8.0}, "La 5d": {"electrons_per_atom": 1.9, "centre_eV": null, "lower_mark_eV": null, "upper_mark_eV": -0.9}, "La 4f": {"electrons_per_atom": 0.2, "centre_eV": -0.7, "lower_mark_eV": -2.8, "upper_mark_eV": -0.2}, "Te 5s": {"electrons_per_atom": 1.8, "centre_eV": -9.82, "lower_mark_eV": -10.4, "upper_mark_eV": -8.8}, "Te 5p": {"electrons_per_atom": 4.9, "centre_eV": -1.32, "lower_mark_eV": -2.6, "upper_mark_eV": -0.4}}, "shares_within_0.3_eV_of_the_valence_band_top_percent": {"Te 5p": 91, "La 4f": 4, "La 5d": 1, "the rest": 3}, "shares_within_0.3_eV_of_the_conduction_band_bottom_percent": {"La 5d": 72, "Te 5p": 6, "La 4f": 6, "the rest": 16}, "shares_of_the_highest_filled_state_percent": {"Te 5p": 91, "La 4f": 7, "the rest": 2}, "shares_of_the_lowest_empty_state_percent": {"La 5d": 69, "Te 5p": 6, "the rest": 25}}, "ground_state": {"method": "r²SCAN+rVV10", "program": "our DFT code", "energy_above_hull_meV_per_atom": 8, "magnetic_order": "none"}, "notes_on_the_results": {"notes": ["Part of La 5d lies far down, among the s bands, which pull its lower mark down to −8.5 eV, and can pull its centre too, which comes out at −2.16 eV, so neither is given as a value.", "The highest energy at which Cs 5p holds most of the states is −7.88 eV, and the next band begins 4.20 eV above that."]}, "run_times": {"this_property": ["Our DFT code, r²SCAN+rVV10 single point with density of states (12 atoms, 108 k-points, 720-point k-mesh for the density of states): 67 s on 16 vCPUs (Intel Xeon)."]}}